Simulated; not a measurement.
{"formula": "HfSnO3", "space_group": "R-3", "property": "Seebeck coefficient against doping and temperature", "of": {"carriers": "holes"}, "method": {"name": "Boltzmann equation at a constant relaxation time, on r²SCAN's bands with spin–orbit coupling and without rVV10", "program": "The DFT code and BoltzTraP2 26.3.1", "known_error": "In our only tests with gaps over 1 eV in r²SCAN, on three oxides and TiCoSb, whose gaps reach 2.2 eV, it fell short of all 14 measured coefficients, typically by a third."}, "notes": ["BoltzTraP2 interpolated the bands from 347 k-points that symmetry leaves distinct, and misses further points near the edges by about 1 meV.", "Each mass is that of one parabolic band with as many holes and the same conductivity or Seebeck coefficient.", "The values without an axis are for grains of all orientations side by side.", "While one sign of carrier conducts, the coefficient depends on how the relaxation time changes with energy, and not on its length. The second set of values has scattering in proportion to the density of states, which in doped crystals missed measurements by more, nearly always falling short, and sometimes had the wrong sign.", "The highest power factor is sought among the dopings of 10¹⁷ to 10²¹ per cm³ that give the coefficient the carriers' own sign, and leave the Fermi level within 0.5 eV of the gap.", "Doping only moves the Fermi level in the static crystal's bands, which is crude at 10²¹ per cm³. Phonon drag and polarons are left out, and whether the crystal can be so doped or so heated isn't calculated.", "The remaining notes are on the crystal's structure and ground state.", "The gap in r²SCAN+rVV10 is typically 20 to 30% too narrow, by our tests."], "caution": "Some of these results are doubtful; see the notes after them.", "structure": {"cell": {"a": 5.376, "c": 20.384}, "sites": [["Hf", "6c", 0, 0, 0.1674], ["Sn", "6c", 0, 0, 0.3921], ["O", "18f", 0.0014, 0.3442, 0.5539]], "relaxed_in": "r²SCAN+rVV10", "starting_structure": "a calculated one from the Materials Project"}, "values": {"net_doping_per_cm3": [1e+18, 1e+19, 1e+20, 1e+21], "seebeck_coefficient_microvolt_per_K": {"300 K": [420, 228, 78, null], "600 K": [512, 316, 139, 37], "900 K": [567, 370, 184, 54]}, "seebeck_coefficient_with_scattering_by_density_of_states_microvolt_per_K": {"300 K": [368, 181, 47, null], "600 K": [458, 263, 94, -3], "900 K": [510, 313, 130, 0]}, "seebeck_coefficient_by_axis_microvolt_per_K": {"a": {"300 K": [420, 228, 78, null], "600 K": [512, 316, 139, 41], "900 K": [567, 370, 185, 61]}, "c": {"300 K": [420, 228, 77, null], "600 K": [512, 316, 139, 24], "900 K": [566, 369, 182, 32]}}, "conductivity_over_relaxation_time_1e18_per_ohm_m_s": {"300 K": [0.049, 0.49, 4.5, null], "600 K": [0.046, 0.46, 4.4, 31], "900 K": [0.043, 0.43, 4.1, 29]}, "conductivity_over_relaxation_time_by_axis_1e18_per_ohm_m_s": {"a": {"300 K": [0.055, 0.54, 5.1, null], "600 K": [0.052, 0.51, 4.9, 35], "900 K": [0.049, 0.48, 4.6, 33]}, "c": {"300 K": [0.037, 0.37, 3.4, null], "600 K": [0.035, 0.35, 3.3, 22], "900 K": [0.033, 0.33, 3.1, 20]}}, "fermi_level_below_the_valence_band_top_eV": {"300 K": [-0.06, 0.01, 0.13, null], "600 K": [-0.18, -0.05, 0.11, 0.5], "900 K": [-0.32, -0.14, 0.08, 0.48]}, "conductivity_mass_in_electron_masses": {"300 K": [0.58, 0.58, 0.62, null], "600 K": [0.61, 0.61, 0.65, 0.92], "900 K": [0.65, 0.65, 0.68, 0.97]}, "seebeck_mass_in_electron_masses": {"300 K": [0.56, 0.57, 0.58, null], "600 K": [0.58, 0.58, 0.59, 0.61], "900 K": [0.59, 0.59, 0.6, 0.61]}, "highest_power_factor_over_relaxation_time_1e10_W_per_m_K2_s": {"300 K": 3.1, "600 K": 8.4, "900 K": 15}, "doping_at_that_power_factor_per_cm3": {"300 K": 4e+19, "600 K": 1e+20, "900 K": 2e+20}, "seebeck_coefficient_at_that_power_factor_microvolt_per_K": {"300 K": 130, "600 K": 136, "900 K": 142}, "gap_of_these_bands_eV": 2.51}, "ground_state": {"method": "r²SCAN+rVV10", "program": "dft", "energy_above_hull_meV_per_atom": 149, "magnetic_order": "none"}, "notes_on_the_results": {"notes": ["The bands have a gap of 2.51 eV, against a gap of 2.53 eV without spin–orbit coupling.", "Within 0.3 eV of their top, the valence bands have maxima at Γ (one valley).", "A null Seebeck coefficient at one doping is where the Fermi level would lie over 0.5 eV beyond the gap, which wasn't calculated.", "The remaining notes are on the crystal's structure and ground state.", "Learned potentials relaxed some other structures of this formula and put them higher, and DFT didn't calculate them, so one may still be lower."]}, "run_times": {"this_property": ["r²SCAN single point, 2 runs (10 atoms): 8 s (81 k-points) and 13 s (245 k-points) on 4 vCPUs (AMD EPYC).", "r²SCAN single point with band energies, 3 runs (10 atoms, 81 k-points): from 5 s (bands at 30 k-points) to 11 s (bands at 32 k-points) on 4 vCPUs (AMD EPYC), summing to 26 s.", "r²SCAN+SOC single point with band energies, 3 runs (10 atoms, 81 k-points): from 12 s (bands at 43 k-points) to 34 s (bands at 205 k-points) on 16 vCPUs (AMD EPYC), summing to 70 s.", "BoltzTraP2, band interpolation and Boltzmann transport (10 atoms, 4 bands, 347 irreducible k-points): 7 s on 4 vCPUs (AMD EPYC).", "BoltzTraP2, band interpolation and search for valleys (10 atoms, 4 bands, 347 irreducible k-points): 3 s on 4 vCPUs (AMD EPYC).", "Together these used 22 vCPU-minutes."]}}